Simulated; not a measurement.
{"formula": "SbP5O14", "space_group": "Pnma", "property": "point defect", "of": {"defect": "Mg on Sb's site"}, "method": {"name": "HSE06 supercell at one k-point, with the atoms held where r²SCAN left them after a search in PBEsol, and corrected for its size", "program": "VASP 6.6.1, with our DFT code for the band gap and the permittivities, and pydefect 0.10.1 for the correction", "known_error": "Only two deep acceptors' levels were checked, which were 0.06 and 0.13 eV deeper than measured; it binds localised holes less deeply than our study in r²SCAN, by up to 2 eV in the widest gaps."}, "notes": ["Charges from +1 to −1 were calculated, in a supercell of 80 atoms whose images lie 8.7 Å apart. There, at one mean-value k-point, away from Γ, VASP relaxed ten defect structures with PBEsol, and then, with r²SCAN, the best at each charge that the defect held. A relaxation stops, often at its first step in the second functional, once it is predicted to gain under 4 meV more in the first or 8 meV in the second, and that gain is counted. One that runs out of steps may have up to 50 meV left. The size correction (after Kumagai and Oba) uses a static permittivity of 11 to 21 by axis.", "Only the nearest neighbours are listed, so longer bonds may be left out.", "The remaining notes are on the crystal's structure and ground state.", "The gap in r²SCAN is typically 20 to 30% too narrow, by our tests.", "With spin–orbit coupling a gap in r²SCAN is usually too narrow, so it needn't be nearer the real one than the gap without."], "caution": "Some of these results are doubtful; see the notes after them.", "values": {"host_band_gap_eV": 6.32, "stable_charges": [0, -1], "further_charges_may_be_stable": true, "transition_levels": [{"charges": "0/-1", "above_valence_band_eV": null, "below_conduction_band_eV": null}]}, "structure": {"cell": {"a": 8.739, "b": 12.884, "c": 9.117}, "sites": [["Sb", "4c", 0.0207, 0.25, 0.083], ["P", "4c", 0.435, 0.25, 0.0056], ["P", "8d", 0.0029, 0.582, 0.2999], ["P", "8d", 0.248, 0.5652, 0.7721], ["O", "4c", 0.2768, 0.25, 0.9492], ["O", "4c", 0.4707, 0.25, 0.165], ["O", "8d", 0.0059, 0.6305, 0.156], ["O", "8d", 0.0296, 0.1536, 0.5641], ["O", "8d", 0.1248, 0.5026, 0.6755], ["O", "8d", 0.1511, 0.1161, 0.1617], ["O", "8d", 0.1559, 0.526, 0.3491], ["O", "8d", 0.1737, 0.6259, 0.8893]], "relaxed_in": "r²SCAN", "starting_structure": "a guess, made by putting other elements into another crystal's structure, and relaxing or resizing it with learned potentials"}, "ground_state": {"method": "r²SCAN", "program": "our DFT code", "energy_above_hull_meV_per_atom": 0, "magnetic_order": "none"}, "notes_on_the_results": {"notes": ["VASP then ran HSE06 on two of the defect's structures and on the perfect cell, with the atoms held. Those are the states that were stable in r²SCAN or might become so, and the hybrid hasn't tested any other charge. The valence-band top is the perfect cell's highest level, moved by r²SCAN's step from its k-point to the true top, and the gap of 6.3 eV is HSE06's by our DFT code. These values leave out spin–orbit coupling, which narrows the ground state's gap by 0.14 eV.", "As the Fermi level rises through the gap, the defect's charge goes from 0 to −1. (0/−1) isn't settled: at a charge of 0, the study in r²SCAN, with self-interaction taken out, traps its hole, and the hybrid binds it less than that study does, and by under 0.6 eV if at all, on a structure from that study. It isn't known whether the defect can turn positive.", "Counting from the valence-band top, the study from r²SCAN's energies, in the same gap, has (0/−1) at 1.77 eV. That study's energy at a charge of 0 isn't plain r²SCAN's, whose self-interaction tends to spread a carrier. The trapped hole's energy is taken from its orbital, as calculated in the same structure without that carrier.", "At a charge of −1, it has 5 O at 2.04 to 2.10 Å, where Sb had 6 O at 2.19 to 2.55 Å (of which 1 O is now 3.09 Å away), and lies 0.5 Å off the site.", "With self-interaction taken out, the study in r²SCAN traps a hole 1.77 eV from the valence-band top, at a charge of 0. Methods can differ by half an eV or more on such a carrier, even on one structure.", "These further numbers aren't settled. A state at a charge of 0 isn't counted, since a carrier is bound less than in r²SCAN with its self-interaction taken out. If it is counted, then by HSE06's own states, at 0 and −1, (0/−1) lies 0.51 eV above the valence-band top.", "No starting structure put a second hole into the first one's distortion, so a state with two may lie lower than any here, which would deepen its level or add one.", "HSE06 often makes so wide a gap too narrow, by a few tenths of an eV or, in the widest, by over 2 eV, so levels may lie further from one edge or both than is given, and one just inside the true gap may be missed.", "The remaining notes are on the crystal's structure and ground state.", "The ground state's band edges weren't searched for again with spin–orbit coupling, so its gap with that may be too wide."]}, "run_times": {"this_property": ["Our DFT code, r²SCAN single point (80 atoms, 12 k-points): 10 s on 16 vCPUs (AMD EPYC).", "Our DFT code, HSE06 single point with band energies (80 atoms, 4 k-points, bands at 2 k-points): 5.6 min on 32 vCPUs (Intel Xeon).", "Our DFT code, r²SCAN single point with band energies (80 atoms, 24 k-points, bands at 4 k-points): 55 s on 16 vCPUs (Intel Xeon).", "Our DFT code, r²SCAN DFPT Γ-point phonons, permittivity and Born charges with their ground state (80 atoms, 12 k-points, further k-points of its own for the field's response): 4.3 min on 16 vCPUs (AMD EPYC).", "pydefect, finite-size charge corrections, 24 runs: 2 to 6 s each on 4 vCPUs, summing to 65 s.", "Its runs, timed or not, include those on the perfect crystal, and the semilocal search for the defect's structures."]}}